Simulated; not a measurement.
{"formula": "Ba2RuO3", "space_group": "Immm", "property": "refractive index and optical absorption", "method": {"name": "r²SCAN by independent particles, moved to HSE06's gap, without excitons, local fields, phonons or spin–orbit coupling", "program": "dft", "known_error": "We have no test on magnets, and in our tests on 54 other crystals with direct gaps over 1.2 eV, it missed the refractive index measured below the gap by 3% on average."}, "notes": ["The onsets share the error of HSE06's gap. In our one test on a magnet of a 4d or 5d metal HSE06's gap was about 2 eV wider than the measured one, and in 44 magnetic insulators of 3d metals it missed by 0.7 eV on average.", "The remaining notes are on the crystal's structure and ground state.", "r²SCAN can choose the wrong magnetic order, or give one to a crystal that really has none."], "caution": "Some of these results are doubtful; see the notes after them.", "structure": {"cell": {"a": 3.923, "b": 4.001, "c": 13.444}, "sites": [["Ba", "4i", 0, 0, 0.3534], ["Ru", "2a", 0, 0, 0], ["O", "2b", 0, 0.5, 0.5], ["O", "4i", 0, 0, 0.1542]], "relaxed_in": "r²SCAN", "starting_structure": "a calculated one from the Open Quantum Materials Database"}, "values": {"refractive_index_at_long_wavelengths": 2.77, "electronic_permittivity": 7.68, "refractive_index_at_589_nm": 2.69, "refractive_index_at_589_nm_by_polarisation": {"along a": 2.78, "along b": 2.87, "along c": 2.46}, "birefringence_at_long_wavelengths": 0.757, "birefringence_at_589_nm": 0.383, "abbe_number": null, "onset_of_direct_absorption_at_1_per_μm_eV": 1.28, "onset_above_band_gap_eV": 0.03, "onset_of_direct_absorption_at_10_per_μm_eV": 1.54, "direct_absorption_at_589_nm_per_μm": 19, "efficiency_of_an_ideal_solar_cell_0.5_μm_thick_by_direct_absorption_percent": 32.1}, "ground_state": {"method": "r²SCAN", "program": "dft", "energy_above_hull_meV_per_atom": 87, "magnetic_order": "antiferromagnetic"}, "notes_on_the_results": {"notes": ["Every transition is moved up by 0.82 eV, which makes the least direct gap 1.25 eV, as in HSE06. That is also its band gap.", "The transition across r²SCAN's least direct gap is forbidden or nearly so: its Kane energy 2|p|²/m is under 0.01 eV. The first transition at that point whose mean Kane energy is 1 eV or more lies 1.68 eV higher.", "Some polarisation reaches 1 per μm at 1.26 eV, and at 1.59 eV all of them do, a spread of 0.33 eV. By axis, it is first reached at 1.29 eV along a, 1.26 eV along b and 1.57 eV along c.", "Up to 8 eV, the mean ε₂, smoothed, has 5 peaks, of which the lowest in energy and the most prominent are 8.7 at 1.7 eV, 8.0 at 2.7 eV, 4.4 at 4.4 eV and 7.3 at 7.8 eV.", "Light of 589 nm lies above the direct gap, so the index there is the real part of a complex one, which we haven't tested and which can change fast with the wavelength. The mean index rises by 1.0501 from 656 to 486 nm, for an Abbe number of 1.6, which doesn't count, since the crystal absorbs at or near those wavelengths.", "Sunlight (AM1.5G) offers 37.6 mA/cm² above the band gap of 1.25 eV, of which a film 500 nm thick on a mirror, with no reflection at its front, absorbs 36.5. With only the radiative loss of a perfect absorber with that gap, a film's efficiency would be 32.1%. That is as uncertain as the absorption near the edge.", "The shift exceeds the gap that it corrects, so the strength of the absorption near the edge is uncertain. Where that absorption is strong, the index is uncertain too, even at long wavelengths. In a magnet one shift for all transitions is crude, and those within an ion's own shell, which colour many such crystals, are missing. Its magnetic order, with its orbitals, has less symmetry than the given structure, and so adds to any difference between polarisations. Domains, or warmth, would average that part out.", "The order of its spins splits polarisations that the given structure makes alike, so the spread of the onsets is unsure, and the birefringence may owe something to that order.", "HSE06 can hold up moments and open a false gap in a compound of a 4d or 5d metal that is really a metal, as many ruthenates and molybdates are.", "The remaining notes are on the crystal's structure and ground state.", "In its magnetic order, a distortion strains the crystal by up to 1.4% and shifts atoms by up to 0.05 Å, which is averaged out in the structure that is given.", "Without a U, the gap in r²SCAN of a compound with moments on an open d shell can be several times too narrow.", "The ground state leaves out spin–orbit coupling, which is strong on Ru, and can change or remove the moments, and with them the order and any gap."]}, "run_times": {"this_property": ["HSE06 single point with band energies (12 atoms, 36 k-points, bands at 6 k-points, spin-polarised): 53 s on 16 vCPUs (AMD EPYC).", "r²SCAN single point with independent-particle optics, 2 runs (12 atoms, 240 k-points, spin-polarised): 47 s (1 k-point for the optics, 45 empty bands) and 35 min (73 empty bands) on 16 vCPUs (AMD EPYC).", "Together these used 9.8 vCPU-hours."]}}